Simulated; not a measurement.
{"formula": "GaAlAs2", "space_group": "P-4m2", "property": "a dopant's or impurity's charge states, levels and formation energy", "of": {"defect": "Re on Ga's site"}, "series": ["Guests on Ga's site in GaAlAs2 (P-4m2)", "Re on Ga's site in different crystals"], "results": {"r²SCAN": {"method": {"name": "r²SCAN supercell at one k-point, searched from several starting structures in PBEsol, corrected for its size, and set against HSE06's band edges, with the energies of the states that are stable or nearly so from a larger supercell of 96 atoms at four k-points", "program": "VASP 6.6.1 for the supercells and the alignment of the band edges, and our DFT code for the host's permittivities, gap in HSE06 and competing phases, with our own scripts for the search, the relaxations and the size correction", "known_error": "As it's run here, against 33 measured levels of 4d and 5d metals on a site (21 in Si or Ge), this method was 0.18 eV off on average, or 14% of the gap (35% at worst), and mostly too high, where guessing mid-gap is 26% off. Any that it didn't find in the gap (5) count as at its edge. That passed our mark. The tests of the method as it's run here weren't blind: the calculation, and our rules for which values count, were refined after results on those cases had been seen, though nothing was fitted to them. Formation energies were checked only for 8 interstitial 3d metals in Si, and were 0.43 eV (16%) from measured ones on average, and mostly too low.", "formation_energies": "They are VASP's, all raised by 0.03 eV, which is our DFT code's difference from it on single points at a charge of 0, each with its own elements. That is because VASP's PAW files here are lighter."}, "values": {"host_band_gap_in_HSE06_eV": 1.85, "stable_charges": [2, 1, 0, -1], "transition_levels": [{"charges": "+2/+1", "above_valence_band_eV": 0.13, "below_conduction_band_eV": 1.72}, {"charges": "+1/0", "above_valence_band_eV": 0.62, "below_conduction_band_eV": 1.23}, {"charges": "0/-1", "above_valence_band_eV": 1.76, "below_conduction_band_eV": 0.09}], "formation_energy_with_fermi_level_at_valence_band_top_eV": {"+2": 1.96, "+1": 2.09, "0": 2.71, "-1": 4.47, "-2": 6.68, "-3": 8.91}, "formation_energy_with_fermi_level_in_mid_gap_eV": 2.71, "growth_for_these_energies": {"favours_the_defect": "most", "chemical_potentials_from_elements_at_0_K_eV": {"Re": 0.0, "Ga": -0.75}, "in_equilibrium_with": ["elemental Re", "solid Re₆As₁₃ (structure by analogy)", "solid GaAs from the Materials Project"]}, "unpaired_electrons": {"+2": 2, "+1": 1, "0": 0, "-1": 1}, "capture_of_a_carrier": {"check_of_the_relaxation_energy": {"method": "r²SCAN in VASP, on its own structures, corrected for each cell's size", "in_the_first_supercell_at_one_k_point_eV": 0.1, "in_96_atoms_with_four_k_points_eV": 0.08}, "charge_before": 1, "captures": "electron", "zero_phonon_line_eV": 1.23, "relaxation_energy_eV": 0.1, "mean_phonon_energy_meV": null, "huang_rhys_factor": null, "classical_barrier_to_nonradiative_capture_eV": null, "emission_peak_if_radiative_eV": 1.13, "emission_width_at_300_K_eV": 0.17}}, "bader_charges": {"method": "Bader's partition of r²SCAN's density in our DFT code, on VASP's structures and spins, in units of e. They are usually much smaller than formal charges.", "by_the_cell's_charge": {"+2": {"guest": 0.58, "atom_that_it_replaces": 0.79, "nearest_neighbours": [{"element": "As", "count": 4, "mean_charge": -1.15, "in_the_perfect_crystal": -1.45}]}, "+1": {"guest": 0.51, "atom_that_it_replaces": 0.79, "nearest_neighbours": [{"element": "As", "count": 4, "mean_charge": -1.22, "in_the_perfect_crystal": -1.45}]}, "0": {"guest": 0.42, "atom_that_it_replaces": 0.79, "nearest_neighbours": [{"element": "As", "count": 4, "mean_charge": -1.3, "in_the_perfect_crystal": -1.45}]}, "−1": {"guest": 0.33, "atom_that_it_replaces": 0.79, "nearest_neighbours": [{"element": "As", "count": 4, "mean_charge": -1.36, "in_the_perfect_crystal": -1.45}]}}}, "second_code": {"method": "Our DFT code repeated the stable states in r²SCAN as single points on VASP's structures and spins, with its own PAW files and its own energies of the elements. It then searched each for a lower electronic state, with the spin free and the atoms held. The structures, the band edges, any change in a larger supercell and any hydrogen-like estimate are taken from the first calculation, so those aren't checked.", "levels_above_valence_band": {"(+2/+1)": {"VASP_eV": 0.13, "dft_eV": 0.14, "difference_as_percent_of_the_gap": 0.7}, "(+1/0)": {"VASP_eV": 0.62, "dft_eV": 0.64, "difference_as_percent_of_the_gap": 0.9}, "(0/−1)": {"VASP_eV": 1.76, "dft_eV": 1.76, "difference_as_percent_of_the_gap": 0.1}}, "formation_energy_from_the_elements_in_mid_gap": {"VASP_eV": 3.42, "dft_eV": 3.45, "difference_as_percent": 0.9}, "search_by_charge": {"+2": "It found no state more than 0.05 eV lower.", "+1": "It found no state more than 0.05 eV lower.", "0": "It found no state more than 0.05 eV lower.", "−1": "It found no state more than 0.05 eV lower."}}, "g0w0": {"method": "Our DFT code ran G₀W₀ from r²SCAN, without spin–orbit coupling, on the host's own cell, with a k-mesh of 4×4×3, and on the defect's closed shells, with the supercell's 48 sites and one k-point. A closed shell's quasiparticle gives the level with the atoms held, and our own code corrects that for the cell's size, taking its charge as a point. VASP's energy of the relaxation that follows is added where an electron leaves, and subtracted where one arrives. A level that takes several electrons at once is the mean of its steps. These levels weren't converged in the cell's size or checked against measurements, and a d or f level can depend strongly on the functional from which G₀W₀ starts.", "host's_gap_eV": 2.04, "levels": {"(+1/0)": {"r²SCAN's_level_as_percent_of_HSE06's_gap": 34, "G₀W₀'s_level_above_its_valence_band_eV": 0.71, "as_percent_of_its_gap": 35, "steps": [{"from_charge": 0, "to_charge": 1, "G₀W₀'s_level_with_the_atoms_held_eV": 0.64, "r²SCAN's_relaxation_energy_eV": 0.09, "change_in_a_larger_supercell_eV": -0.01}]}, "(0/−1)": {"r²SCAN's_level_as_percent_of_HSE06's_gap": 95, "G₀W₀'s_level_above_its_valence_band_eV": 1.87, "as_percent_of_its_gap": 91, "steps": [{"from_charge": 0, "to_charge": -1, "G₀W₀'s_level_with_the_atoms_held_eV": 1.96, "r²SCAN's_relaxation_energy_eV": 0.11, "change_in_a_larger_supercell_eV": 0.02}]}}}}, "HSE06": {"method": {"name": "HSE06 supercell at one k-point, with the atoms relaxed from where r²SCAN left them after a search in PBEsol, and corrected for its size, with r²SCAN's changes of energy in a larger supercell of 96 atoms at four k-points", "program": "Our DFT code, after the semilocal runs in VASP 6.6.1, with our own scripts for the search, the relaxations and the size correction", "known_error": "As it's run here, against 33 measured levels of 4d and 5d metals on a site (21 in Si or Ge), this method was 0.12 eV off on average, or 10% of the gap (32% at worst), and mostly too high, where guessing mid-gap is 26% off. Any that it didn't find in the gap (6) count as at its edge. That passed our mark. The tests of the method as it's run here weren't blind: the calculation, and our rules for which values count, were refined after results on those cases had been seen, though nothing was fitted to them."}, "values": {"host_band_gap_eV": 1.85, "stable_charges": [2, 1, 0, -1], "transition_levels": [{"charges": "+2/+1", "above_valence_band_eV": 0.04, "below_conduction_band_eV": 1.81}, {"charges": "+1/0", "above_valence_band_eV": 0.56, "below_conduction_band_eV": 1.29}, {"charges": "0/-1", "above_valence_band_eV": 1.76, "below_conduction_band_eV": 0.09}], "capture_of_a_carrier": {"check_of_the_relaxation_energy": {"method": "r²SCAN in VASP, on its own structures, corrected for each cell's size", "in_the_first_supercell_at_one_k_point_eV": 0.1, "in_96_atoms_with_four_k_points_eV": 0.08}, "charge_before": 1, "captures": "electron", "zero_phonon_line_eV": 1.29, "relaxation_energy_eV": 0.08, "mean_phonon_energy_meV": null, "huang_rhys_factor": null, "classical_barrier_to_nonradiative_capture_eV": null, "emission_peak_if_radiative_eV": 1.2, "emission_width_at_300_K_eV": 0.15}}}, "DD-RSH-CAM": {"method": {"name": "DD-RSH-CAM supercell at one k-point, with the atoms relaxed from where r²SCAN left them after a search in PBEsol, and corrected for its size, with r²SCAN's changes of energy in a larger supercell of 96 atoms at four k-points", "program": "Our DFT code, after the semilocal runs in VASP 6.6.1, with our own scripts for the search, the relaxations and the size correction", "known_error": "As it's run here, against 31 measured levels of 4d and 5d metals on a site (21 in Si or Ge), this method was 0.17 eV off on average, or 13% of the gap (32% at worst), and mostly too high, where guessing mid-gap is 25% off. Any that it didn't find in the gap (6) count as at its edge. That passed our mark. It gave no value for 2 more. The tests of the method as it's run here weren't blind: the calculation, and our rules for which values count, were refined after results on those cases had been seen, though nothing was fitted to them."}, "values": {"host_band_gap_eV": 2.01, "stable_charges": [2, 1, 0, -1], "transition_levels": [{"charges": "+2/+1", "above_valence_band_eV": 0.12, "below_conduction_band_eV": 1.89}, {"charges": "+1/0", "above_valence_band_eV": 0.59, "below_conduction_band_eV": 1.43}, {"charges": "0/-1", "above_valence_band_eV": 1.8, "below_conduction_band_eV": 0.21}], "capture_of_a_carrier": {"check_of_the_relaxation_energy": {"method": "r²SCAN in VASP, on its own structures, corrected for each cell's size", "in_the_first_supercell_at_one_k_point_eV": 0.1, "in_96_atoms_with_four_k_points_eV": 0.08}, "charge_before": 1, "captures": "electron", "zero_phonon_line_eV": 1.43, "relaxation_energy_eV": 0.08, "mean_phonon_energy_meV": null, "huang_rhys_factor": null, "classical_barrier_to_nonradiative_capture_eV": null, "emission_peak_if_radiative_eV": 1.34, "emission_width_at_300_K_eV": 0.15}}}}, "agreement": "The functionals r²SCAN, HSE06 and DD-RSH-CAM agree that this defect can turn positive (a donor level) or negative (an acceptor level), and that it is stable at a charge of +2, +1, 0 and −1. A level counts here however deep it is, and needn't dope the crystal. Of the levels that can be compared, (+2/+1) differs most: r²SCAN, HSE06 and DD-RSH-CAM put it 7%, 2% and 6% of the way up their gaps, and differ by 5% of the gap. These results aren't independent: the hybrids start from r²SCAN's structures and spins, or from each other's, and try no other charge, and r²SCAN takes HSE06's band edges.", "formation_energy_from_the_elements_in_mid_gap": {"about": "The guest comes from its element at 0 K, and any atom that it replaces returns to its own, so no compound limits their chemical potentials. The Fermi level is in the middle of HSE06's gap, and each method has its own lowest charge there. The elements have r²SCAN's structures and magnetic orders in each method, but for weak moments and moves worth under 0.05 eV, and any change that r²SCAN found in a larger supercell is added in each. Unless it's noted otherwise, the r²SCAN and rev-vdW-DF2 values are VASP's, shifted by our DFT code's difference from it on single points in r²SCAN. The HSE06 value comes from the same code and supercells as its levels, with no dispersion forces. The rev-vdW-DF2 value comes from single points in VASP on r²SCAN's structures and spins, at each charge within 0.5 eV of the lowest in r²SCAN. HSE06's and rev-vdW-DF2's formation energies haven't been checked against measurements. HSE06's value rests on elemental Re, and a hybrid is poorly suited to a metal with partly filled d bands.", "r²SCAN": {"program": "VASP, shifted towards our DFT code", "charge": 0, "energy_eV": 3.45}, "HSE06": {"program": "our DFT code", "charge": 0, "energy_eV": 3.47, "by_charge_with_fermi_level_at_valence_band_top_eV": {"+2": 2.87, "+1": 2.91, "0": 3.47, "−1": 5.23}}, "rev-vdW-DF2": {"program": "VASP, shifted towards our DFT code", "charge": 0, "energy_eV": 3.48}, "agreement": {"on_the_sign": "they agree", "spread_eV": 0.03, "spread_as_percent_of_the_mean_size": 1}}, "explaining_quantities": {"about": "These are for the first supercell, and the charges that came out stable, except those whose energy is only an estimate. Each functional relaxes from the last one's structure, and stops once it's predicted to gain under 8 meV more (16 in r²SCAN, after its first step), so distances may be a few hundredths of an Å off its own minimum, or still the last one's. One k-point can split bonds that should be equal, by as much as 6% for a soft centre in a narrow gap, and so a splitting of that size doesn't show a real distortion. A guest's move off its site may be false too. Orbitals are Kohn–Sham ones at the supercell's one k-point, which misses the band edges, and count from that functional's own valence-band top with no correction for the cell's charge, so they aren't transition levels. The nearest atoms needn't all be bonded.", "host_band_edges_on_r²SCAN's_structure_with_the_mean_potentials_aligned": {"r²SCAN": {"valence_band_top_eV": 0.0, "conduction_band_bottom_eV": 1.45}, "HSE06": {"valence_band_top_eV": -0.2, "conduction_band_bottom_eV": 1.65}}, "host_static_permittivity_in_r²SCAN_principal_values": [11.8, 11.8, 11.8], "r²SCAN": {"moments_and_shares": "within VASP's atomic spheres", "nearest_atoms_of_the_replaced_atom_Å": {"As": [2.46, 2.46, 2.46, 2.46]}, "by_charge": {"+2": {"nearest_atoms_Å": {"As": [2.41, 2.42, 2.42, 2.42]}, "guest_off_its_site_Å": 0.04, "largest_move_of_a_host_atom_Å": 0.1, "the_cell's_moment_μB": 2, "moment_on_the_guest_μB": 1.49, "highest_filled_orbital": {"eV": -0.37, "percent_on_the_guest": 4}, "lowest_empty_orbital": {"eV": 0.38, "percent_on_the_guest": 67}}, "+1": {"nearest_atoms_Å": {"As": [2.41, 2.41, 2.42, 2.42]}, "guest_off_its_site_Å": 0.03, "largest_move_of_a_host_atom_Å": 0.07, "the_cell's_moment_μB": 1, "moment_on_the_guest_μB": 0.78, "highest_filled_orbital": {"eV": 0.19, "percent_on_the_guest": 66}, "lowest_empty_orbital": {"eV": 0.66, "percent_on_the_guest": 74}}, "0": {"nearest_atoms_Å": {"As": [2.41, 2.41, 2.42, 2.42]}, "guest_off_its_site_Å": 0.02, "largest_move_of_a_host_atom_Å": 0.06, "the_cell's_moment_μB": 0, "highest_filled_orbital": {"eV": 0.51, "percent_on_the_guest": 74}, "lowest_empty_orbital": {"eV": 1.51, "percent_on_the_guest": 52}}, "-1": {"nearest_atoms_Å": {"As": [2.41, 2.42, 2.42, 2.43]}, "guest_off_its_site_Å": 0.04, "largest_move_of_a_host_atom_Å": 0.1, "the_cell's_moment_μB": 1, "moment_on_the_guest_μB": 0.47, "highest_filled_orbital": {"eV": 1.33, "percent_on_the_guest": 55}, "lowest_empty_orbital": {"eV": 1.76, "percent_on_the_guest": 53}}}}, "HSE06": {"moments_and_shares": "Hirshfeld's and Voronoi's, in our DFT code", "nearest_atoms_of_the_replaced_atom_Å": {"As": [2.46, 2.46, 2.46, 2.46]}, "by_charge": {"+2": {"nearest_atoms_Å": {"As": [2.4, 2.4, 2.41, 2.41]}, "guest_off_its_site_Å": 0.04, "largest_move_of_a_host_atom_Å": 0.1, "the_cell's_moment_μB": 2, "moment_on_the_guest_μB": 1.46, "highest_filled_orbital": {"eV": -0.41, "percent_on_the_guest": 2}, "lowest_empty_orbital": {"eV": 0.81, "percent_on_the_guest": 50}}, "+1": {"nearest_atoms_Å": {"As": [2.4, 2.4, 2.4, 2.4]}, "guest_off_its_site_Å": 0.02, "largest_move_of_a_host_atom_Å": 0.08, "the_cell's_moment_μB": 1, "moment_on_the_guest_μB": 0.76, "highest_filled_orbital": {"eV": -0.03, "percent_on_the_guest": 42}, "lowest_empty_orbital": {"eV": 1.14, "percent_on_the_guest": 53}}, "0": {"nearest_atoms_Å": {"As": [2.4, 2.4, 2.4, 2.4]}, "guest_off_its_site_Å": 0.01, "largest_move_of_a_host_atom_Å": 0.07, "the_cell's_moment_μB": 0, "highest_filled_orbital": {"eV": 0.29, "percent_on_the_guest": 48}, "lowest_empty_orbital": {"eV": 1.89, "percent_on_the_guest": 30}}, "-1": {"nearest_atoms_Å": {"As": [2.4, 2.4, 2.41, 2.41]}, "guest_off_its_site_Å": 0.02, "largest_move_of_a_host_atom_Å": 0.1, "the_cell's_moment_μB": 1, "moment_on_the_guest_μB": 0.53, "highest_filled_orbital": {"eV": 1.29, "percent_on_the_guest": 34}, "lowest_empty_orbital": {"eV": 2.16, "percent_on_the_guest": 33}}}}, "DD-RSH-CAM": {"moments_and_shares": "Hirshfeld's and Voronoi's, in our DFT code", "nearest_atoms_of_the_replaced_atom_Å": {"As": [2.46, 2.46, 2.47, 2.47]}, "by_charge": {"+2": {"nearest_atoms_Å": {"As": [2.4, 2.4, 2.4, 2.41]}, "guest_off_its_site_Å": 0.04, "largest_move_of_a_host_atom_Å": 0.1, "the_cell's_moment_μB": 2, "moment_on_the_guest_μB": 1.58, "highest_filled_orbital": {"eV": -0.4, "percent_on_the_guest": 2}, "lowest_empty_orbital": {"eV": 1.01, "percent_on_the_guest": 49}}, "+1": {"nearest_atoms_Å": {"As": [2.39, 2.39, 2.39, 2.4]}, "guest_off_its_site_Å": 0.02, "largest_move_of_a_host_atom_Å": 0.09, "the_cell's_moment_μB": 1, "moment_on_the_guest_μB": 0.81, "highest_filled_orbital": {"eV": -0.07, "percent_on_the_guest": 39}, "lowest_empty_orbital": {"eV": 1.29, "percent_on_the_guest": 51}}, "0": {"nearest_atoms_Å": {"As": [2.39, 2.39, 2.39, 2.4]}, "guest_off_its_site_Å": 0.01, "largest_move_of_a_host_atom_Å": 0.08, "the_cell's_moment_μB": 0, "highest_filled_orbital": {"eV": 0.17, "percent_on_the_guest": 45}, "lowest_empty_orbital": {"eV": 2.0, "percent_on_the_guest": 29}}, "-1": {"nearest_atoms_Å": {"As": [2.39, 2.4, 2.4, 2.41]}, "guest_off_its_site_Å": 0.03, "largest_move_of_a_host_atom_Å": 0.11, "the_cell's_moment_μB": 1, "moment_on_the_guest_μB": 0.54, "highest_filled_orbital": {"eV": 1.27, "percent_on_the_guest": 33}, "lowest_empty_orbital": {"eV": 2.26, "percent_on_the_guest": 32}}}}}, "structure": {"host": {"relaxed_in": "r²SCAN", "relaxed_by": "our DFT code", "cell": {"a": 4.014, "c": 5.669}, "sites": [["Ga", "1a", 0, 0, 0], ["Al", "1c", 0.5, 0.5, 0.5], ["As", "2g", 0, 0.5, 0.2507]], "starting_structure": "an ordered model of a disordered alloy, made by putting other elements into a structure from the Materials Project or the Crystallography Open Database and relaxing it with the learned potential PET-OMat"}, "defect_in_r²SCAN": {"supercell_vectors_Å": [[-4.014, -8.028, -5.669], [4.014, -8.028, 5.669], [-8.028, 4.014, 5.669]], "the_16_nearest_atoms_from_the_guest_by_charge_Å": {"+2": [["As", 1.95, -0.01, -1.42], ["As", -1.96, 0.0, -1.4], ["As", 0.0, -2.01, 1.35], ["As", 0.0, 2.01, 1.35], ["Al", 2.05, 1.98, 2.81], ["Al", 2.05, -1.99, 2.81], ["Al", -2.05, 1.98, 2.83], ["Al", -2.05, -2.0, 2.82], ["Ga", 4.05, -0.02, 0.02], ["Al", -1.97, 2.06, -2.89], ["Al", -1.97, -2.05, -2.89], ["Al", 1.98, -2.06, -2.89], ["Ga", -4.07, 0.0, 0.03], ["Al", 1.99, 2.05, -2.89], ["Ga", 0.02, 4.08, -0.1], ["Ga", 0.0, -4.09, -0.1]], "+1": [["As", 0.0, 1.99, 1.36], ["As", 1.96, 0.0, -1.4], ["As", 0.0, -2.0, 1.36], ["As", -1.97, 0.0, -1.4], ["Al", 2.04, 1.99, 2.81], ["Al", 2.04, -1.99, 2.82], ["Al", -2.03, -2.0, 2.82], ["Al", -2.03, 1.99, 2.83], ["Ga", 4.04, -0.01, -0.01], ["Ga", -4.04, 0.0, 0.01], ["Al", -1.98, -2.03, -2.88], ["Al", -1.98, 2.04, -2.87], ["Al", 1.99, -2.03, -2.87], ["Al", 2.0, 2.03, -2.87], ["Ga", 0.01, 4.05, -0.06], ["Ga", 0.01, -4.05, -0.07]], "0": [["As", 0.0, 1.97, 1.39], ["As", -1.96, 0.0, -1.41], ["As", 0.0, -1.98, 1.39], ["As", 1.96, 0.0, -1.42], ["Al", 2.02, 2.0, 2.82], ["Al", -2.02, -2.0, 2.83], ["Al", 2.02, -2.01, 2.82], ["Al", -2.02, 2.01, 2.83], ["Ga", -4.01, 0.0, 0.0], ["Ga", 4.02, 0.0, -0.01], ["Ga", 0.01, 4.02, -0.02], ["Ga", 0.0, -4.02, -0.03], ["Al", -1.99, 2.02, -2.85], ["Al", 2.0, -2.02, -2.86], ["Al", -2.0, -2.02, -2.85], ["Al", 2.01, 2.02, -2.86]], "-1": [["As", -0.03, -1.94, 1.44], ["As", -0.03, 1.94, 1.44], ["As", -1.94, -0.01, -1.45], ["As", 1.92, 0.0, -1.49], ["Ga", 3.94, 0.01, -0.04], ["Ga", -0.03, -3.96, 0.0], ["Ga", -0.02, 3.97, 0.0], ["Ga", -3.98, 0.0, -0.04], ["Al", 1.98, -2.01, 2.84], ["Al", 1.98, 2.02, 2.83], ["Al", -2.03, -2.0, 2.84], ["Al", -2.03, 2.02, 2.84], ["Al", 1.99, -2.0, -2.89], ["Al", -2.02, 2.0, -2.87], ["Al", 1.99, 2.01, -2.89], ["Al", -2.02, -2.0, -2.87]]}}}, "notes": {"on all the methods": ["Charges from +4 to −4 were calculated, in a supercell of 48 atoms whose images lie 10.6 Å apart. There, at one mean-value k-point, away from Γ, VASP relaxed 73 defect structures with PBEsol, and then, with r²SCAN, the best at each charge that the defect held. A relaxation stops, often at its first step in the second functional, once it is predicted to gain under 4 meV more in the first or 8 meV in the second (16 after its first step), and that gain is counted. One that runs out of steps may have up to 50 meV left. The size correction (after Kumagai and Oba) uses a static permittivity of 11.8. Of the structures in PBEsol, 28 began from random distortions, at charges of +2, +1, 0, −1 and −2. Where PBEsol left other forms near the best there, the lowest few were relaxed in r²SCAN too. Last, five in PBEsol began from the best structure of a nearby charge. That stage found no clearly lower state that is counted.", "Only the nearest neighbours are listed, so longer bonds may be left out.", "Every value leaves out spin–orbit coupling, which in r²SCAN narrows the host's gap by 0.10 eV (7%). It is strong in the 5d shell of Re, so any level or spin that involves that shell is less sure.", "The host was relaxed with its symmetry kept. On a coarser k-mesh that both codes took, VASP's gap with the supercell's PAW files differs from our DFT code's in HSE06 by −0.003 eV (−0.2%), and in DD-RSH-CAM by −0.003 eV (−0.2%).", "DD-RSH-CAM's share of exact exchange comes from the electronic permittivity in r²SCAN, and wasn't made self-consistent. Fitted to the screening in the random-phase approximation on r²SCAN's bands, its inverse range is 1.20 Å⁻¹.", "The search can still miss a lower structure. In 91 settled defects of a random sample, twelve further random starting structures at each charge that they held lowered the least energy at some Fermi level by over 0.1 eV in 11, in r²SCAN's first supercell. The median of those falls was 0.4 eV (17% of the gap), and the largest 1.9 eV. Counting unstable charges too, 27 of 424 states fell by over 0.1 eV. This record's values include no such further random structures.", "To scale any error here, 0.1 eV is 5.4% of this crystal's gap in HSE06. The tests and other runs of ours that the methods' notes cite mostly used earlier builds of the programs."], "on r²SCAN": ["Aligned by the mean electrostatic potential, HSE06's valence-band top lies 0.20 eV below r²SCAN's, and its conduction-band bottom 0.19 eV above r²SCAN's, whose gap is 1.45 eV with the supercell's settings. Unless it is said below, a deep level stays put while those edges move, so its depth changes by that edge's shift.", "With r²SCAN, VASP also relaxed the states that are stable or nearly so in a larger supercell, of 96 atoms whose images lie 13.9 Å apart, and corrected them likewise. That changed their energies by +0.11 eV at +2, +0.15 eV at +1, +0.14 eV at 0 and +0.15 eV at −1. In that cell they and the perfect crystal were last relaxed with four k-points in place of one, which by itself changed their energies by up to 0.09 eV. The results include those changes, while the structures and the relaxation that follows a capture are the first cell's. Any other charge takes the change of the nearest one that was repeated. Counting from the valence-band top, the first cell alone gave (+2/+1) at 0.09 eV; (+1/0) at 0.63 eV; (0/−1) at 1.74 eV. A still larger cell might move the formation energy by up to as much again, either way.", "At a charge of +2, with two unpaired electrons and 84% of the atoms' spin on one Re, it has 4 As at 2.42 Å, where Ga had 4 As at 2.46 Å. At a charge of +1, with one unpaired electron and 85% of the atoms' spin on one Re, it has 4 As at 2.42 Å, where Ga had 4 As at 2.46 Å. At a charge of 0, it has 4 As at 2.42 Å, where Ga had 4 As at 2.46 Å. At a charge of −1, with one unpaired electron and 74% of the atoms' spin on one Re, it has 4 As at 2.42 Å, where Ga had 4 As at 2.46 Å.", "These energies put the crystal 4 meV per atom above its competing phases of other formulas, which is within the functional's error, so it is taken as level with them, which narrows the chemical potentials' range or fixes them.", "At a charge of +1 the defect can capture an electron from the conduction-band bottom, which frees 1.23 eV. The atoms then move, by 1.0 amu^½ Å in mass-weighted distance, and give 0.10 eV to phonons, so the emission peaks at 1.13 eV. Of that relaxation, 0.03 eV is the correction for the cell's size, mostly for the ions' polarisation beyond it. The motion and its forces are only those within the cell. They relax too little within the cell for the phonons' energy to be told from noise, but by a classical estimate the band is 0.17 eV wide at half its height at 300 K. As it came, that energy is 35 meV, for a Huang–Rhys factor of 2.9, which is only for information. The two states' parabolas cross 3.2 eV up, which is the classical barrier to capture without light. Any error in HSE06's gap passes into these energies. This isn't the light of a transition within Re's own d or f shells, which wasn't calculated. With so little relaxation the barrier can't be told from noise either. In our tests of an earlier version of this method in GaN, emission peaks were 0.15 to 0.9 eV too low, or 4 to 26% of its gap.", "Where Re has a partly filled d or f shell, its levels are less sure, since r²SCAN misplaces such a shell. That near the valence-band top, and at so high a charge, (+2/+1) may not lie in the gap at all, given the error of the correction for the cell's size.", "With the Fermi level at the valence-band top, the formation energy is 3.66 eV at a charge of +4 and 11.61 eV at −4. By these runs those charges are never stable, and in a larger cell the defect may not keep them.", "At a charge of −2 and −3, where it isn't stable, the last carriers may be the band's own, which only so small a cell holds near the defect. The level (+2/+1) lies inside r²SCAN's own valence band, and would leave the gap if it moved with that edge to HSE06's. The level (0/−1) lies inside r²SCAN's own conduction band, and would leave the gap if it moved with that edge to HSE06's. The level (0/−1) lies so near the conduction-band bottom that the charge −1 may not be stable.", "The chemical potentials rest on energies at 0 K in r²SCAN, by our DFT code, of the elements, the host and any competing phases, each relaxed within its symmetry and searched for lower magnetic states in small cells. Those phases were picked from lists of known and predicted crystals by earlier calculations and learned potentials' estimates, so one may have been missed. Unmeasured cells that seem to be only the host with a little of the guest weren't counted.", "The potentials depend on a compound of which our lists have no measured structure. If it isn't really so stable, the defect would usually cost less."], "on HSE06": ["Our DFT code then relaxed the perfect cell and ten of the defect's structures in HSE06, on the same lattice. The perfect cell's atoms hardly moved. The valence-band top and the gap of 1.85 eV are HSE06's by our DFT code for the crystal's own cell, whose atoms were relaxed likewise, but on a k-mesh and with its symmetry kept. That hardly changed the gap.", "At each structure's end our DFT code searched for a lower electronic state, with the net spin free. The atoms were held in that search, so it can miss a state that is lower only once they have moved. For the states that count it found none more than 0.03 eV lower.", "With r²SCAN, VASP also relaxed the states that are stable or nearly so in a larger supercell, of 96 atoms whose images lie 13.9 Å apart, and corrected them likewise. That changed their energies by +0.11 eV at +2, +0.15 eV at +1, +0.14 eV at 0 and +0.15 eV at −1. In that cell they and the perfect crystal were last relaxed with four k-points in place of one, which by itself changed their energies by up to 0.09 eV. HSE06 wasn't run in that cell, and its energies at those charges are given the same changes. Any other charge takes the change of the nearest one that was repeated.", "As the Fermi level rises through the gap, the defect's charge goes from +2 to +1, then 0, then −1. (+2/+1) lies 0.04 eV above the valence-band top and 1.81 eV below the conduction-band bottom. (+1/0) lies 0.56 eV above the valence-band top and 1.29 eV below the conduction-band bottom. (0/−1) lies 1.76 eV above the valence-band top and 0.09 eV below the conduction-band bottom.", "Counting from the valence-band top, the study from r²SCAN's energies, in the same gap, has (+2/+1) at 0.13 eV; (+1/0) at 0.62 eV; (0/−1) at 1.76 eV.", "At a charge of +2, with two unpaired electrons and 73% of the atoms' spin on one Re, it has 4 As at 2.40 Å, where Ga had 4 As at 2.46 Å. At a charge of +1, with one unpaired electron and 75% of the atoms' spin on one Re, it has 4 As at 2.40 Å, where Ga had 4 As at 2.46 Å. At a charge of 0, it has 4 As at 2.40 Å, where Ga had 4 As at 2.46 Å. At a charge of −1, with one unpaired electron and 53% of the atoms' spin on one Re, it has 4 As at 2.41 Å, where Ga had 4 As at 2.46 Å.", "The defect's own relaxation in HSE06 gained 0.03 eV at +4, 0.00 eV at +2, 0.00 eV at +1, 0.00 eV at 0, 0.01 eV at −1, 0.01 eV at −2, 0.01 eV at −3 and 0.01 eV at −4.", "At a charge of +1 the defect can capture an electron from the conduction-band bottom, which frees 1.29 eV. The atoms then move, by 1.0 amu^½ Å in mass-weighted distance, and give 0.08 eV to phonons, so the emission peaks at 1.20 eV. Of that relaxation, 0.03 eV is the correction for the cell's size, mostly for the ions' polarisation beyond it. The motion and its forces are only those within the cell. They relax too little within the cell for the phonons' energy to be told from noise, but by a classical estimate the band is 0.15 eV wide at half its height at 300 K. As it came, that energy is 37 meV, for a Huang–Rhys factor of 2.3, which is only for information. The two states' parabolas cross 4.3 eV up, which is the classical barrier to capture without light. Any error in HSE06's gap passes into these energies. This isn't the light of a transition within Re's own d or f shells, which wasn't calculated. With so little relaxation the barrier can't be told from noise either. This hybrid's light, as it's calculated here, wasn't checked against measurement.", "Where Re has a partly filled d or f shell, its levels are less sure, since its starting structures and spins come from semilocal functionals, and a hybrid too can misplace such a shell. That near the valence-band top, and at so high a charge, (+2/+1) may not lie in the gap at all, given the error of the correction for the cell's size.", "The level (0/−1) lies so near the conduction-band bottom that the charge −1 may not be stable."], "on DD-RSH-CAM": ["Our DFT code then relaxed the perfect cell and ten of the defect's structures in DD-RSH-CAM, on the same lattice. The perfect cell's atoms moved by up to 0.01 Å, which gained 0.01 eV, and the defect's structures were given the same moves beforehand. The valence-band top and the gap of 2.01 eV are DD-RSH-CAM's by our DFT code for the crystal's own cell, whose atoms were relaxed likewise, but on a k-mesh and with its symmetry kept. That narrowed the gap by 0.01 eV. DD-RSH-CAM's share of exact exchange falls from 100% at short range to 10% at long range, which is the inverse of the crystal's electronic permittivity, and is half way between at 0.4 Å.", "At each structure's end our DFT code searched for a lower electronic state, with the net spin free. The atoms were held in that search, so it can miss a state that is lower only once they have moved. For the states that count it found none more than 0.03 eV lower.", "With r²SCAN, VASP also relaxed the states that are stable or nearly so in a larger supercell, of 96 atoms whose images lie 13.9 Å apart, and corrected them likewise. That changed their energies by +0.11 eV at +2, +0.15 eV at +1, +0.14 eV at 0 and +0.15 eV at −1. In that cell they and the perfect crystal were last relaxed with four k-points in place of one, which by itself changed their energies by up to 0.09 eV. DD-RSH-CAM wasn't run in that cell, and its energies at those charges are given the same changes. Any other charge takes the change of the nearest one that was repeated.", "As the Fermi level rises through the gap, the defect's charge goes from +2 to +1, then 0, then −1. (+2/+1) lies 0.12 eV above the valence-band top and 1.89 eV below the conduction-band bottom. (+1/0) lies 0.59 eV above the valence-band top and 1.43 eV below the conduction-band bottom. (0/−1) lies 1.80 eV above the valence-band top and 0.21 eV below the conduction-band bottom.", "Counting from the valence-band top, the study from r²SCAN's energies, in HSE06's gap of 1.8 eV, has (+2/+1) at 0.13 eV; (+1/0) at 0.62 eV; (0/−1) at 1.76 eV. That puts (+2/+1) 1.72 eV, (+1/0) 1.23 eV and (0/−1) 0.08 eV below HSE06's conduction-band bottom.", "At a charge of +2, with two unpaired electrons and 79% of the atoms' spin on one Re, it has 4 As at 2.40 Å, where Ga had 4 As at 2.46 Å. At a charge of +1, with one unpaired electron and 77% of the atoms' spin on one Re, it has 4 As at 2.39 Å, where Ga had 4 As at 2.46 Å. At a charge of 0, it has 4 As at 2.39 Å, where Ga had 4 As at 2.46 Å. At a charge of −1, with one unpaired electron and 54% of the atoms' spin on one Re, it has 4 As at 2.40 Å, where Ga had 4 As at 2.46 Å.", "The defect's own relaxation in DD-RSH-CAM gained 0.03 eV at +4, 0.01 eV at +2, 0.01 eV at +1, 0.01 eV at 0, 0.01 eV at −1, 0.01 eV at −2, 0.02 eV at −3 and 0.02 eV at −4.", "At a charge of +1 the defect can capture an electron from the conduction-band bottom, which frees 1.43 eV. The atoms then move, by 1.0 amu^½ Å in mass-weighted distance, and give 0.08 eV to phonons, so the emission peaks at 1.34 eV. Of that relaxation, 0.03 eV is the correction for the cell's size, mostly for the ions' polarisation beyond it. The motion and its forces are only those within the cell. They relax too little within the cell for the phonons' energy to be told from noise, but by a classical estimate the band is 0.15 eV wide at half its height at 300 K. As it came, that energy is 36 meV, for a Huang–Rhys factor of 2.3, which is only for information. The two states' parabolas cross 5.4 eV up, which is the classical barrier to capture without light. Any error in DD-RSH-CAM's gap passes into these energies. This isn't the light of a transition within Re's own d or f shells, which wasn't calculated. With so little relaxation the barrier can't be told from noise either. This hybrid's light, as it's calculated here, wasn't checked against measurement.", "Where Re has a partly filled d or f shell, its levels are less sure, since its starting structures and spins come from semilocal functionals, and a hybrid too can misplace such a shell. That near the valence-band top, and at so high a charge, (+2/+1) may not lie in the gap at all, given the error of the correction for the cell's size."]}, "run_times": ["HSE06 single point, with a search for lower states, in our DFT code (48 atoms): 12 s on one H200.", "HSE06 relaxation, with a search for lower states, in our DFT code (48 atoms): 17 s on one H200.", "HSE06 band edges of the host in our DFT code, 2 runs (4 atoms): 5 to 9 s each on 16 vCPUs (AMD EPYC).", "HSE06 relaxation of the host's own cell in our DFT code (4 atoms): 9 s on 8 vCPUs (AMD EPYC).", "HSE06 relaxation, with a search for lower states, in our DFT code, 10 runs (48 atoms): 289 to 1,353 s each on 8 vCPUs (AMD EPYC, Intel Xeon).", "DD-RSH-CAM single point, with a search for lower states, in our DFT code (48 atoms): 21 s on one H200.", "DD-RSH-CAM relaxation, with a search for lower states, in our DFT code (48 atoms): 13 s on one H100.", "DD-RSH-CAM band edges of the host in our DFT code, 2 runs (4 atoms): 5 to 10 s each on 16 vCPUs (AMD EPYC).", "DD-RSH-CAM relaxation of the host's own cell in our DFT code (4 atoms): 11 s on 8 vCPUs (AMD EPYC).", "DD-RSH-CAM relaxation, with a search for lower states, in our DFT code, 10 runs (48 atoms): 354 to 1,728 s each on 8 vCPUs (AMD EPYC, Intel Xeon).", "HSE06 single point, with a search for lower states, in our DFT code (48 atoms): 206 s on 8 vCPUs (Intel Xeon).", "DD-RSH-CAM single point, with a search for lower states, in our DFT code (48 atoms): 99 s on 8 vCPUs (AMD EPYC).", "HSE06 single point of a reference in our DFT code, 2 runs (2 to 4 atoms): 20 to 31 s each on 8 vCPUs (AMD EPYC).", "r²SCAN single point, with a search for lower states, in our DFT code, 5 runs (48 atoms): 42 to 188 s each on 8 vCPUs (AMD EPYC, Intel Xeon).", "r²SCAN single point of a reference in our DFT code, 2 runs (2 to 4 atoms): 3 to 13 s each on 8 vCPUs (AMD EPYC, Intel Xeon).", "G₀W₀ of the host in our DFT code (4 atoms): 8 s on 16 vCPUs (AMD EPYC).", "G₀W₀ of a doped supercell in our DFT code (48 atoms): 36 s on 16 vCPUs (AMD EPYC)."]}